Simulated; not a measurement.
{"material": "amorphous Sc₀.₇Hf₀.₃O₁.₄₁N₀.₁₆ on GaN", "family": "amorphous insulators on GaN and silicon carbide", "design": {"channel": "GaN", "host": "Sc", "guest": "Hf", "share": 0.3, "nitrogen": 0.1}, "what": "one periodic stack of amorphous Sc₀.₇Hf₀.₃O₁.₄₁N₀.₁₆ and GaN(0001), with two interfaces", "formula": "Ga120Hf13Sc30H18N128O68", "method": "Quenched from the melt with the learned potential PET-MAD, and partly relaxed in r²SCAN with the channel's inner planes held. The barriers use this stack's line-up, HSE06 edges for the channel, and dielectric-dependent PBE0 edges for the vibrating glass. The channel is two mirrored halves, whose backs are capped with hydrogen and face each other across a gap.", "check_against_measurements": {"summary": "Barriers for holes were compared with 18 photoemission values from three groups, mostly of simple oxides on GaN. A change of insulator within one group's values was 0.63 eV off, against 1.03 eV for predicting no change, but among the metal oxides alone it was hardly better than predicting no change. Barriers for electrons failed the same check (1.6 eV off, no better than no change), and oxynitrides, the interface's own dipole and the other properties are unchecked.", "properties": {"barrier for holes": {"bar": "missed, with an error in a change of 0.63 eV, where 0.5 was allowed and predicting no change gives 1.03", "least_change_taken_as_resolved": "0.65 eV"}}, "failed": {"barrier for electrons": "an error in a change of 1.63 eV, against a bar of 0.50 and 1.60 for predicting no change"}}, "known_limit": "Against 12 measured cases on GaN and SiC, ten of this method's conduction edges were within about 0.8 eV, as often high as low. MgO's was about 3 eV too low, and that of an oxide of Al and Ti 1.5 eV too high. So a change in the barrier for electrons between insulators was no better than predicting none.", "caveats": ["By our own rule, a cell is partly crystallised if its cations' strongest Bragg peak is over half a perfect crystal's. Glassy ones have 0.15 to 0.4 of it, and some lie between.", "The hybrid's gaps of these glasses can miss those of real films by about 2 eV either way. Silica's is 9.9 eV against a measured 8.9 (Afanas'ev and Stesmans, 2000), and MgO's barriers on GaN are 2.3 eV for holes and 0.1 for electrons, against a measured 1.2 and 2.8 (Supardan and colleagues, 2019)."], "quench_ps": 13.8, "partly_crystallised": false, "strongest_bragg_peak_of_the_cations": 0.3, "barriers_ev": {"electrons": 1.844, "holes": -0.077}, "r2scan_gap_at_one_k_point_ev": 1.702, "largest_force_left_ev_angstrom": 0.098, "structure_from_learned_potential": {"lattice_angstrom": [[9.567, 5.524, 0.0], [-9.567, 5.524, 0.0], [0.0, 0.0, 47.024]], "sites_fractional": [["Ga", 0.9987, 0.4988, 0.5958], ["Ga", 0.1613, 0.8282, 0.5944], ["Ga", 0.0044, 0.0013, 0.5959], ["Ga", 0.165, 0.333, 0.5974], ["Ga", 0.3299, 0.6655, 0.5965], ["Ga", 0.334, 0.1644, 0.5953], ["Ga", 0.4999, 0.5004, 0.5965], ["Ga", 0.6699, 0.8346, 0.5952], ["Ga", 0.5013, 0.0044, 0.5971], ["Ga", 0.666, 0.3354, 0.5989], ["Ga", 0.8321, 0.6679, 0.5971], ["Ga", 0.8297, 0.1667, 0.5975], ["N", 0.1655, 0.6639, 0.5819], ["N", 0.3324, 0.9971, 0.5831], ["N", 0.1685, 0.1691, 0.583], ["N", 0.3316, 0.4996, 0.5838], ["N", 0.5, 0.8344, 0.5841], ["N", 0.5004, 0.3329, 0.5832], ["N", 0.6646, 0.666, 0.5826], ["N", 0.8363, 0.0033, 0.5834], ["N", 0.6656, 0.17, 0.5833], ["N", 0.8316, 0.5004, 0.584], ["N", 0.9964, 0.8319, 0.5819], ["N", 0.999, 0.3307, 0.5833], ["Ga", 0.1666, 0.666, 0.5408], ["Ga", 0.3337, 0.9997, 0.5412], ["Ga", 0.1669, 0.1673, 0.5413], ["Ga", 0.333, 0.4997, 0.5417], ["Ga", 0.4998, 0.8336, 0.5417], ["Ga", 0.5009, 0.3334, 0.5416], ["Ga", 0.6665, 0.6663, 0.5412], ["Ga", 0.8341, 0.0011, 0.5415], ["Ga", 0.6667, 0.1676, 0.5417], ["Ga", 0.8327, 0.4999, 0.5419], ["Ga", 0.9989, 0.8328, 0.5409], ["Ga", 1.0, 0.3327, 0.5416], ["N", 0.0, 0.5, 0.5278], ["N", 0.1667, 0.8333, 0.5278], ["N", 0.0, 0.0, 0.5278], ["N", 0.1667, 0.3333, 0.5278], ["N", 0.3333, 0.6667, 0.5278], ["N", 0.3333, 0.1667, 0.5278], ["N", 0.5, 0.5, 0.5278], ["N", 0.6667, 0.8333, 0.5278], ["N", 0.5, 0.0, 0.5278], ["N", 0.6667, 0.3333, 0.5278], ["N", 0.8333, 0.6667, 0.5278], ["N", 0.8333, 0.1667, 0.5278], ["Ga", 0.0, 0.5, 0.4862], ["Ga", 0.1667, 0.8333, 0.4862], ["Ga", 0.0, 0.0, 0.4862], ["Ga", 0.1667, 0.3333, 0.4862], ["Ga", 0.3333, 0.6667, 0.4862], ["Ga", 0.3333, 0.1667, 0.4862], ["Ga", 0.5, 0.5, 0.4862], ["Ga", 0.6667, 0.8333, 0.4862], ["Ga", 0.5, 0.0, 0.4862], ["Ga", 0.6667, 0.3333, 0.4862], ["Ga", 0.8333, 0.6667, 0.4862], ["Ga", 0.8333, 0.1667, 0.4862], ["N", 0.1667, 0.6667, 0.4726], ["N", 0.3333, 1.0, 0.4726], ["N", 0.1667, 0.1667, 0.4726], ["N", 0.3333, 0.5, 0.4726], ["N", 0.5, 0.8333, 0.4726], ["N", 0.5, 0.3333, 0.4726], ["N", 0.6667, 0.6667, 0.4726], ["N", 0.8333, 1.0, 0.4726], ["N", 0.6667, 0.1667, 0.4726], ["N", 0.8333, 0.5, 0.4726], ["N", 0.0, 0.8333, 0.4726], ["N", 1.0, 0.3333, 0.4726], ["Ga", 0.1667, 0.6667, 0.431], ["Ga", 0.3333, 1.0, 0.431], ["Ga", 0.1667, 0.1667, 0.431], ["Ga", 0.3333, 0.5, 0.431], ["Ga", 0.5, 0.8333, 0.431], ["Ga", 0.5, 0.3333, 0.431], ["Ga", 0.6667, 0.6667, 0.431], ["Ga", 0.8333, 1.0, 0.431], ["Ga", 0.6667, 0.1667, 0.431], ["Ga", 0.8333, 0.5, 0.431], ["Ga", 0.0, 0.8333, 0.431], ["Ga", 1.0, 0.3333, 0.431], ["N", 0.0, 0.5, 0.4174], ["N", 0.1667, 0.8333, 0.4174], ["N", 0.0, 0.0, 0.4174], ["N", 0.1667, 0.3333, 0.4174], ["N", 0.3333, 0.6667, 0.4174], ["N", 0.3333, 0.1667, 0.4174], ["N", 0.5, 0.5, 0.4174], ["N", 0.6667, 0.8333, 0.4174], ["N", 0.5, 0.0, 0.4174], ["N", 0.6667, 0.3333, 0.4174], ["N", 0.8333, 0.6667, 0.4174], ["N", 0.8333, 0.1667, 0.4174], ["Ga", 0.0, 0.5, 0.3757], ["Ga", 0.1667, 0.8333, 0.3757], ["Ga", 0.0, 0.0, 0.3757], ["Ga", 0.1667, 0.3333, 0.3757], ["Ga", 0.3333, 0.6667, 0.3757], ["Ga", 0.3333, 0.1667, 0.3757], ["Ga", 0.5, 0.5, 0.3757], ["Ga", 0.6667, 0.8333, 0.3757], ["Ga", 0.5, 0.0, 0.3757], ["Ga", 0.6667, 0.3333, 0.3757], ["Ga", 0.8333, 0.6667, 0.3757], ["Ga", 0.8333, 0.1667, 0.3757], ["N", 0.1667, 0.6667, 0.3621], ["N", 0.3333, 1.0, 0.3621], ["N", 0.1667, 0.1667, 0.3621], ["N", 0.3333, 0.5, 0.3621], ["N", 0.5, 0.8333, 0.3621], ["N", 0.5, 0.3333, 0.3621], ["N", 0.6667, 0.6667, 0.3621], ["N", 0.8333, 1.0, 0.3621], ["N", 0.6667, 0.1667, 0.3621], ["N", 0.8333, 0.5, 0.3621], ["N", 0.0, 0.8333, 0.3621], ["N", 1.0, 0.3333, 0.3621], ["H", 0.3333, 1.0, 0.3404], ["H", 0.1667, 0.1667, 0.3404], ["H", 0.3333, 0.5, 0.3404], ["H", 0.5, 0.8333, 0.3404], ["H", 0.6667, 0.6667, 0.3404], ["H", 0.6667, 0.1667, 0.3404], ["H", 0.8333, 0.5, 0.3404], ["H", 0.0, 0.8333, 0.3404], ["H", 1.0, 0.3333, 0.3404], ["Ga", 0.004, 0.5007, 0.001], ["Ga", 0.1714, 0.8339, 0.002], ["Ga", 0.0032, 0.0028, 0.0006], ["Ga", 0.169, 0.3334, 0.9995], ["Ga", 0.337, 0.668, 0.0003], ["Ga", 0.3334, 0.1673, 0.9991], ["Ga", 0.5033, 0.5027, 0.0], ["Ga", 0.6691, 0.8345, 0.9994], ["Ga", 0.5024, 0.9996, 0.0007], ["Ga", 0.6696, 0.3339, 0.0012], ["Ga", 0.8337, 0.6652, 0.0021], ["Ga", 0.8346, 0.1669, 0.0008], ["N", 0.1717, 0.6674, 0.0142], ["N", 0.3383, 0.0043, 0.0138], ["N", 0.1693, 0.1679, 0.0136], ["N", 0.3353, 0.5004, 0.0134], ["N", 0.5035, 0.8344, 0.0136], ["N", 0.5009, 0.3338, 0.013], ["N", 0.6682, 0.669, 0.0139], ["N", 0.8347, 0.9991, 0.0137], ["N", 0.6671, 0.1665, 0.014], ["N", 0.8348, 0.4996, 0.0146], ["N", 0.0016, 0.834, 0.0138], ["N", 0.0026, 0.332, 0.0135], ["Ga", 0.1675, 0.6666, 0.0556], ["Ga", 0.3345, 0.0013, 0.0554], ["Ga", 0.1673, 0.1671, 0.0552], ["Ga", 0.3335, 0.4999, 0.0551], ["Ga", 0.5006, 0.8334, 0.0553], ["Ga", 0.4999, 0.3333, 0.055], ["Ga", 0.6665, 0.6671, 0.0554], ["Ga", 0.8333, 0.9995, 0.0552], ["Ga", 0.6667, 0.1665, 0.0555], ["Ga", 0.8336, 0.4998, 0.0558], ["Ga", 0.0002, 0.8337, 0.0555], ["Ga", 0.0007, 0.333, 0.0552], ["N", 0.0, 0.5, 0.0688], ["N", 0.1667, 0.8333, 0.0688], ["N", 0.0, 0.0, 0.0688], ["N", 0.1667, 0.3333, 0.0688], ["N", 0.3333, 0.6667, 0.0688], ["N", 0.3333, 0.1667, 0.0688], ["N", 0.5, 0.5, 0.0688], ["N", 0.6667, 0.8333, 0.0688], ["N", 0.5, 0.0, 0.0688], ["N", 0.6667, 0.3333, 0.0688], ["N", 0.8333, 0.6667, 0.0688], ["N", 0.8333, 0.1667, 0.0688], ["Ga", 0.0, 0.5, 0.1105], ["Ga", 0.1667, 0.8333, 0.1105], ["Ga", 0.0, 0.0, 0.1105], ["Ga", 0.1667, 0.3333, 0.1105], ["Ga", 0.3333, 0.6667, 0.1105], ["Ga", 0.3333, 0.1667, 0.1105], ["Ga", 0.5, 0.5, 0.1105], ["Ga", 0.6667, 0.8333, 0.1105], ["Ga", 0.5, 0.0, 0.1105], ["Ga", 0.6667, 0.3333, 0.1105], ["Ga", 0.8333, 0.6667, 0.1105], ["Ga", 0.8333, 0.1667, 0.1105], ["N", 0.1667, 0.6667, 0.1241], ["N", 0.3333, 1.0, 0.1241], ["N", 0.1667, 0.1667, 0.1241], ["N", 0.3333, 0.5, 0.1241], ["N", 0.5, 0.8333, 0.1241], ["N", 0.5, 0.3333, 0.1241], ["N", 0.6667, 0.6667, 0.1241], ["N", 0.8333, 1.0, 0.1241], ["N", 0.6667, 0.1667, 0.1241], ["N", 0.8333, 0.5, 0.1241], ["N", 0.0, 0.8333, 0.1241], ["N", 1.0, 0.3333, 0.1241], ["Ga", 0.1667, 0.6667, 0.1657], ["Ga", 0.3333, 1.0, 0.1657], ["Ga", 0.1667, 0.1667, 0.1657], ["Ga", 0.3333, 0.5, 0.1657], ["Ga", 0.5, 0.8333, 0.1657], ["Ga", 0.5, 0.3333, 0.1657], ["Ga", 0.6667, 0.6667, 0.1657], ["Ga", 0.8333, 1.0, 0.1657], ["Ga", 0.6667, 0.1667, 0.1657], ["Ga", 0.8333, 0.5, 0.1657], ["Ga", 0.0, 0.8333, 0.1657], ["Ga", 1.0, 0.3333, 0.1657], ["N", 0.0, 0.5, 0.1793], ["N", 0.1667, 0.8333, 0.1793], ["N", 0.0, 0.0, 0.1793], ["N", 0.1667, 0.3333, 0.1793], ["N", 0.3333, 0.6667, 0.1793], ["N", 0.3333, 0.1667, 0.1793], ["N", 0.5, 0.5, 0.1793], ["N", 0.6667, 0.8333, 0.1793], ["N", 0.5, 0.0, 0.1793], ["N", 0.6667, 0.3333, 0.1793], ["N", 0.8333, 0.6667, 0.1793], ["N", 0.8333, 0.1667, 0.1793], ["Ga", 0.0, 0.5, 0.2209], ["Ga", 0.1667, 0.8333, 0.2209], ["Ga", 0.0, 0.0, 0.2209], ["Ga", 0.1667, 0.3333, 0.2209], ["Ga", 0.3333, 0.6667, 0.2209], ["Ga", 0.3333, 0.1667, 0.2209], ["Ga", 0.5, 0.5, 0.2209], ["Ga", 0.6667, 0.8333, 0.2209], ["Ga", 0.5, 0.0, 0.2209], ["Ga", 0.6667, 0.3333, 0.2209], ["Ga", 0.8333, 0.6667, 0.2209], ["Ga", 0.8333, 0.1667, 0.2209], ["N", 0.1667, 0.6667, 0.2345], ["N", 0.3333, 1.0, 0.2345], ["N", 0.1667, 0.1667, 0.2345], ["N", 0.3333, 0.5, 0.2345], ["N", 0.5, 0.8333, 0.2345], ["N", 0.5, 0.3333, 0.2345], ["N", 0.6667, 0.6667, 0.2345], ["N", 0.8333, 1.0, 0.2345], ["N", 0.6667, 0.1667, 0.2345], ["N", 0.8333, 0.5, 0.2345], ["N", 0.0, 0.8333, 0.2345], ["N", 1.0, 0.3333, 0.2345], ["H", 0.3333, 1.0, 0.2562], ["H", 0.1667, 0.1667, 0.2562], ["H", 0.3333, 0.5, 0.2562], ["H", 0.5, 0.8333, 0.2562], ["H", 0.6667, 0.6667, 0.2562], ["H", 0.6667, 0.1667, 0.2562], ["H", 0.8333, 0.5, 0.2562], ["H", 0.0, 0.8333, 0.2562], ["H", 1.0, 0.3333, 0.2562], ["O", 0.1888, 0.1489, 0.8841], ["Sc", 0.1824, 0.9626, 0.659], ["Sc", 0.0618, 0.5782, 0.8252], ["Sc", 0.8503, 0.0149, 0.9362], ["Sc", 0.6677, 0.5106, 0.662], ["O", 0.5224, 0.0135, 0.6372], ["O", 0.8698, 0.8563, 0.7357], ["O", 0.1748, 0.5138, 0.9068], ["Sc", 0.4912, 0.5057, 0.8799], ["O", 0.4804, 0.379, 0.6862], ["O", 0.1665, 0.3282, 0.6387], ["Sc", 0.8701, 0.9842, 0.7695], ["O", 0.5032, 0.6628, 0.9125], ["O", 0.9859, 0.6688, 0.9146], ["Sc", 0.0437, 0.0271, 0.7129], ["Hf", 0.1559, 0.6943, 0.8847], ["Sc", 0.5726, 0.5136, 0.7545], ["O", 0.8798, 0.4325, 0.8066], ["O", 0.096, 0.5043, 0.6881], ["Sc", 0.8543, 0.5992, 0.8761], ["O", 0.6641, 0.8494, 0.846], ["O", 0.8637, 0.849, 0.9143], ["O", 0.6764, 0.3315, 0.961], ["N", 0.3617, 0.3679, 0.9146], ["N", 0.4873, 0.6658, 0.8023], ["Hf", 0.8492, 0.8578, 0.6573], ["O", 0.8558, 0.9873, 0.6899], ["O", 0.0014, 0.5054, 0.963], ["O", 0.5046, 0.9196, 0.8038], ["O", 0.8343, 0.2803, 0.688], ["O", 0.365, 0.6732, 0.9607], ["Sc", 0.2299, 0.1568, 0.7703], ["O", 0.5421, 0.8663, 0.6927], ["Sc", 0.0348, 0.8662, 0.8174], ["N", 0.039, 0.7801, 0.8613], ["N", 0.3508, 0.8312, 0.7489], ["O", 0.0192, 0.9869, 0.6351], ["O", 0.8666, 0.1231, 0.7974], ["Sc", 0.3333, 0.9934, 0.9365], ["O", 0.0121, 0.6695, 0.7368], ["Sc", 0.5115, 0.3433, 0.9362], ["O", 0.6769, 0.5105, 0.9126], ["Sc", 0.4689, 0.7973, 0.8343], ["Hf", 0.3093, 0.5006, 0.9344], ["Hf", 0.5007, 0.8142, 0.7694], ["N", 0.8496, 0.8592, 0.8042], ["O", 0.9078, 0.3932, 0.7517], ["O", 0.6702, 0.8322, 0.9588], ["O", 0.6824, 0.5935, 0.856], ["Sc", 0.3148, 0.4726, 0.8104], ["O", 0.0076, 0.0089, 0.9607], ["O", 0.1929, 0.3384, 0.9601], ["Sc", 0.1769, 0.8384, 0.7586], ["Sc", 0.0101, 0.8284, 0.9433], ["O", 0.2297, 0.0233, 0.7333], ["O", 0.6806, 0.847, 0.6354], ["O", 0.8326, 0.6625, 0.962], ["Hf", 0.3291, 0.3115, 0.6557], ["O", 0.8408, 0.5391, 0.686], ["O", 0.7372, 0.5227, 0.738], ["O", 0.6691, 0.9997, 0.9156], ["O", 0.8277, 0.3262, 0.9136], ["Sc", 0.3954, 0.211, 0.7129], ["Sc", 0.5099, 0.8398, 0.651], ["Hf", 0.499, 0.8292, 0.9322], ["Sc", 0.0341, 0.9391, 0.882], ["O", 0.1396, 0.4757, 0.8033], ["O", 0.4913, 0.4785, 0.6358], ["O", 0.0085, 0.8632, 0.6851], ["O", 0.0176, 0.4965, 0.6346], ["O", 0.5105, 0.1306, 0.6977], ["O", 0.1812, 0.8545, 0.9636], ["Sc", 0.8646, 0.5442, 0.7731], ["Sc", 0.4076, 0.9261, 0.7098], ["O", 0.5521, 0.6777, 0.7414], ["O", 0.2636, 0.7131, 0.8497], ["O", 0.7116, 0.7006, 0.6877], ["O", 0.2623, 0.8482, 0.6808], ["O", 0.5045, 0.1661, 0.9188], ["O", 0.0065, 0.1833, 0.9169], ["Sc", 0.8738, 0.6954, 0.7133], ["O", 0.3377, 0.8321, 0.9121], ["O", 0.6846, 0.5523, 0.7909], ["N", 0.9844, 0.5123, 0.8682], ["N", 0.9839, 0.2325, 0.8561], ["Hf", 0.9272, 0.4551, 0.7108], ["O", 0.3308, 0.6819, 0.6367], ["Sc", 0.1626, 0.6661, 0.6576], ["O", 0.8062, 0.1418, 0.9623], ["Hf", 0.6864, 0.8374, 0.7148], ["O", 0.2261, 0.2604, 0.8061], ["O", 0.3331, 0.1713, 0.9588], ["O", 0.6605, 0.3411, 0.6392], ["Hf", 0.1842, 0.1813, 0.9274], ["O", 0.1837, 0.9801, 0.7899], ["Hf", 0.6752, 0.6888, 0.8187], ["Sc", 0.9927, 0.3344, 0.6568], ["O", 0.5, 0.9879, 0.96], ["O", 0.0546, 0.1267, 0.7508], ["O", 0.2174, 0.1579, 0.6868], ["Hf", 0.993, 0.3515, 0.8891], ["O", 0.8233, 0.1869, 0.6365], ["O", 0.0257, 0.0151, 0.8434], ["O", 0.41, 0.3121, 0.7508], ["O", 0.3231, 0.1525, 0.6353], ["Hf", 0.6745, 0.1683, 0.935], ["Sc", 0.862, 0.5003, 0.9398], ["Sc", 0.6606, 0.1886, 0.662], ["O", 0.6866, 0.9489, 0.7504], ["Hf", 0.1653, 0.2355, 0.849], ["O", 0.16, 0.9778, 0.9182], ["Sc", 0.847, 0.0229, 0.8335], ["Sc", 0.6827, 0.6718, 0.9357], ["N", 0.3358, 0.443, 0.8526], ["Sc", 0.9523, 0.3252, 0.7874], ["O", 0.0382, 0.7034, 0.7954], ["O", 0.8054, 0.6741, 0.636], ["O", 0.52, 0.5126, 0.9606], ["O", 0.1386, 0.8058, 0.6329]]}, "structure_after_r2scan": {"lattice_angstrom": [[9.567, 5.524, 0.0], [-9.567, 5.524, 0.0], [0.0, 0.0, 47.024]], "sites_fractional": [["Ga", 0.9984, 0.4991, 0.5959], ["Ga", 0.1604, 0.8285, 0.5945], ["Ga", 0.0031, 0.001, 0.596], ["Ga", 0.1638, 0.3332, 0.5976], ["Ga", 0.3292, 0.6658, 0.5965], ["Ga", 0.3332, 0.1644, 0.5954], ["Ga", 0.4986, 0.4996, 0.5964], ["Ga", 0.6688, 0.8344, 0.5954], ["Ga", 0.5015, 0.0048, 0.5971], ["Ga", 0.6654, 0.3354, 0.5991], ["Ga", 0.8313, 0.6679, 0.5974], ["Ga", 0.8294, 0.1676, 0.5978], ["N", 0.1651, 0.6644, 0.5819], ["N", 0.3319, 0.9972, 0.5831], ["N", 0.1678, 0.1692, 0.583], ["N", 0.3306, 0.4998, 0.5837], ["N", 0.4995, 0.8347, 0.5839], ["N", 0.4998, 0.3325, 0.5831], ["N", 0.6637, 0.6658, 0.5826], ["N", 0.8353, 0.0034, 0.5835], ["N", 0.6655, 0.1706, 0.5833], ["N", 0.8312, 0.5007, 0.584], ["N", 0.9955, 0.8319, 0.5819], ["N", 0.9986, 0.3312, 0.5831], ["Ga", 0.1665, 0.6661, 0.541], ["Ga", 0.3336, 0.9997, 0.5415], ["Ga", 0.1667, 0.1674, 0.5415], ["Ga", 0.3328, 0.4997, 0.5419], ["Ga", 0.4998, 0.8337, 0.5419], ["Ga", 0.5009, 0.3333, 0.5417], ["Ga", 0.6665, 0.6664, 0.5414], ["Ga", 0.834, 0.0012, 0.5418], ["Ga", 0.6668, 0.1679, 0.5419], ["Ga", 0.8325, 0.5, 0.5422], ["Ga", 0.9987, 0.8327, 0.5411], ["Ga", 1.0, 0.3327, 0.5418], ["N", 0.0, 0.5, 0.5278], ["N", 0.1667, 0.8333, 0.5278], ["N", 0.0, 0.0, 0.5278], ["N", 0.1667, 0.3333, 0.5278], ["N", 0.3333, 0.6667, 0.5278], ["N", 0.3333, 0.1667, 0.5278], ["N", 0.5, 0.5, 0.5278], ["N", 0.6667, 0.8333, 0.5278], ["N", 0.5, 0.0, 0.5278], ["N", 0.6667, 0.3333, 0.5278], ["N", 0.8333, 0.6667, 0.5278], ["N", 0.8333, 0.1667, 0.5278], ["Ga", 0.0, 0.5, 0.4862], ["Ga", 0.1667, 0.8333, 0.4862], ["Ga", 0.0, 0.0, 0.4862], ["Ga", 0.1667, 0.3333, 0.4862], ["Ga", 0.3333, 0.6667, 0.4862], ["Ga", 0.3333, 0.1667, 0.4862], ["Ga", 0.5, 0.5, 0.4862], ["Ga", 0.6667, 0.8333, 0.4862], ["Ga", 0.5, 0.0, 0.4862], ["Ga", 0.6667, 0.3333, 0.4862], ["Ga", 0.8333, 0.6667, 0.4862], ["Ga", 0.8333, 0.1667, 0.4862], ["N", 0.1667, 0.6667, 0.4726], ["N", 0.3333, 1.0, 0.4726], ["N", 0.1667, 0.1667, 0.4726], ["N", 0.3333, 0.5, 0.4726], ["N", 0.5, 0.8333, 0.4726], ["N", 0.5, 0.3333, 0.4726], ["N", 0.6667, 0.6667, 0.4726], ["N", 0.8333, 1.0, 0.4726], ["N", 0.6667, 0.1667, 0.4726], ["N", 0.8333, 0.5, 0.4726], ["N", 0.0, 0.8333, 0.4726], ["N", 1.0, 0.3333, 0.4726], ["Ga", 0.1667, 0.6667, 0.431], ["Ga", 0.3333, 1.0, 0.431], ["Ga", 0.1667, 0.1667, 0.431], ["Ga", 0.3333, 0.5, 0.431], ["Ga", 0.5, 0.8333, 0.431], ["Ga", 0.5, 0.3333, 0.431], ["Ga", 0.6667, 0.6667, 0.431], ["Ga", 0.8333, 1.0, 0.431], ["Ga", 0.6667, 0.1667, 0.431], ["Ga", 0.8333, 0.5, 0.431], ["Ga", 0.0, 0.8333, 0.431], ["Ga", 1.0, 0.3333, 0.431], ["N", 0.0, 0.5, 0.4174], ["N", 0.1667, 0.8333, 0.4174], ["N", 0.0, 0.0, 0.4174], ["N", 0.1667, 0.3333, 0.4174], ["N", 0.3333, 0.6667, 0.4174], ["N", 0.3333, 0.1667, 0.4174], ["N", 0.5, 0.5, 0.4174], ["N", 0.6667, 0.8333, 0.4174], ["N", 0.5, 0.0, 0.4174], ["N", 0.6667, 0.3333, 0.4174], ["N", 0.8333, 0.6667, 0.4174], ["N", 0.8333, 0.1667, 0.4174], ["Ga", 0.0, 0.5, 0.3757], ["Ga", 0.1667, 0.8333, 0.3757], ["Ga", 0.0, 0.0, 0.3757], ["Ga", 0.1667, 0.3333, 0.3757], ["Ga", 0.3333, 0.6667, 0.3757], ["Ga", 0.3333, 0.1667, 0.3757], ["Ga", 0.5, 0.5, 0.3757], ["Ga", 0.6667, 0.8333, 0.3757], ["Ga", 0.5, 0.0, 0.3757], ["Ga", 0.6667, 0.3333, 0.3757], ["Ga", 0.8333, 0.6667, 0.3757], ["Ga", 0.8333, 0.1667, 0.3757], ["N", 0.1667, 0.6667, 0.3621], ["N", 0.3333, 1.0, 0.3621], ["N", 0.1667, 0.1667, 0.3621], ["N", 0.3333, 0.5, 0.3621], ["N", 0.5, 0.8333, 0.3621], ["N", 0.5, 0.3333, 0.3621], ["N", 0.6667, 0.6667, 0.3621], ["N", 0.8333, 1.0, 0.3621], ["N", 0.6667, 0.1667, 0.3621], ["N", 0.8333, 0.5, 0.3621], ["N", 0.0, 0.8333, 0.3621], ["N", 1.0, 0.3333, 0.3621], ["H", 0.3333, 1.0, 0.3404], ["H", 0.1667, 0.1667, 0.3404], ["H", 0.3333, 0.5, 0.3404], ["H", 0.5, 0.8333, 0.3404], ["H", 0.6667, 0.6667, 0.3404], ["H", 0.6667, 0.1667, 0.3404], ["H", 0.8333, 0.5, 0.3404], ["H", 0.0, 0.8333, 0.3404], ["H", 1.0, 0.3333, 0.3404], ["Ga", 0.0031, 0.5001, 0.0004], ["Ga", 0.1704, 0.8333, 0.0015], ["Ga", 0.0025, 0.002, 0.0001], ["Ga", 0.1681, 0.3324, 0.9992], ["Ga", 0.3362, 0.6673, 0.0001], ["Ga", 0.3326, 0.1666, 0.9986], ["Ga", 0.502, 0.502, 0.9995], ["Ga", 0.6684, 0.8337, 0.9992], ["Ga", 0.5013, 0.9988, 0.0004], ["Ga", 0.6689, 0.3333, 0.0009], ["Ga", 0.8329, 0.6645, 0.0017], ["Ga", 0.8337, 0.1662, 0.0004], ["N", 0.1709, 0.667, 0.014], ["N", 0.3374, 0.0036, 0.0136], ["N", 0.1687, 0.1671, 0.0134], ["N", 0.3345, 0.4996, 0.0133], ["N", 0.503, 0.8339, 0.0135], ["N", 0.5002, 0.3334, 0.0127], ["N", 0.6673, 0.668, 0.0137], ["N", 0.8343, 0.9987, 0.0135], ["N", 0.6664, 0.1659, 0.0139], ["N", 0.8342, 0.4992, 0.0144], ["N", 0.001, 0.8335, 0.0136], ["N", 0.002, 0.3315, 0.0134], ["Ga", 0.1674, 0.6666, 0.0553], ["Ga", 0.3344, 0.0013, 0.0551], ["Ga", 0.1672, 0.167, 0.0549], ["Ga", 0.3333, 0.4998, 0.0549], ["Ga", 0.5006, 0.8334, 0.0551], ["Ga", 0.4997, 0.3332, 0.0547], ["Ga", 0.6664, 0.667, 0.0551], ["Ga", 0.8333, 0.9995, 0.055], ["Ga", 0.6665, 0.1665, 0.0553], ["Ga", 0.8335, 0.4998, 0.0555], ["Ga", 0.0, 0.8337, 0.0552], ["Ga", 0.0006, 0.333, 0.0549], ["N", 0.0, 0.5, 0.0688], ["N", 0.1667, 0.8333, 0.0688], ["N", 0.0, 0.0, 0.0688], ["N", 0.1667, 0.3333, 0.0688], ["N", 0.3333, 0.6667, 0.0688], ["N", 0.3333, 0.1667, 0.0688], ["N", 0.5, 0.5, 0.0688], ["N", 0.6667, 0.8333, 0.0688], ["N", 0.5, 0.0, 0.0688], ["N", 0.6667, 0.3333, 0.0688], ["N", 0.8333, 0.6667, 0.0688], ["N", 0.8333, 0.1667, 0.0688], ["Ga", 0.0, 0.5, 0.1105], ["Ga", 0.1667, 0.8333, 0.1105], ["Ga", 0.0, 0.0, 0.1105], ["Ga", 0.1667, 0.3333, 0.1105], ["Ga", 0.3333, 0.6667, 0.1105], ["Ga", 0.3333, 0.1667, 0.1105], ["Ga", 0.5, 0.5, 0.1105], ["Ga", 0.6667, 0.8333, 0.1105], ["Ga", 0.5, 0.0, 0.1105], ["Ga", 0.6667, 0.3333, 0.1105], ["Ga", 0.8333, 0.6667, 0.1105], ["Ga", 0.8333, 0.1667, 0.1105], ["N", 0.1667, 0.6667, 0.1241], ["N", 0.3333, 1.0, 0.1241], ["N", 0.1667, 0.1667, 0.1241], ["N", 0.3333, 0.5, 0.1241], ["N", 0.5, 0.8333, 0.1241], ["N", 0.5, 0.3333, 0.1241], ["N", 0.6667, 0.6667, 0.1241], ["N", 0.8333, 1.0, 0.1241], ["N", 0.6667, 0.1667, 0.1241], ["N", 0.8333, 0.5, 0.1241], ["N", 0.0, 0.8333, 0.1241], ["N", 1.0, 0.3333, 0.1241], ["Ga", 0.1667, 0.6667, 0.1657], ["Ga", 0.3333, 1.0, 0.1657], ["Ga", 0.1667, 0.1667, 0.1657], ["Ga", 0.3333, 0.5, 0.1657], ["Ga", 0.5, 0.8333, 0.1657], ["Ga", 0.5, 0.3333, 0.1657], ["Ga", 0.6667, 0.6667, 0.1657], ["Ga", 0.8333, 1.0, 0.1657], ["Ga", 0.6667, 0.1667, 0.1657], ["Ga", 0.8333, 0.5, 0.1657], ["Ga", 0.0, 0.8333, 0.1657], ["Ga", 1.0, 0.3333, 0.1657], ["N", 0.0, 0.5, 0.1793], ["N", 0.1667, 0.8333, 0.1793], ["N", 0.0, 0.0, 0.1793], ["N", 0.1667, 0.3333, 0.1793], ["N", 0.3333, 0.6667, 0.1793], ["N", 0.3333, 0.1667, 0.1793], ["N", 0.5, 0.5, 0.1793], ["N", 0.6667, 0.8333, 0.1793], ["N", 0.5, 0.0, 0.1793], ["N", 0.6667, 0.3333, 0.1793], ["N", 0.8333, 0.6667, 0.1793], ["N", 0.8333, 0.1667, 0.1793], ["Ga", 0.0, 0.5, 0.2209], ["Ga", 0.1667, 0.8333, 0.2209], ["Ga", 0.0, 0.0, 0.2209], ["Ga", 0.1667, 0.3333, 0.2209], ["Ga", 0.3333, 0.6667, 0.2209], ["Ga", 0.3333, 0.1667, 0.2209], ["Ga", 0.5, 0.5, 0.2209], ["Ga", 0.6667, 0.8333, 0.2209], ["Ga", 0.5, 0.0, 0.2209], ["Ga", 0.6667, 0.3333, 0.2209], ["Ga", 0.8333, 0.6667, 0.2209], ["Ga", 0.8333, 0.1667, 0.2209], ["N", 0.1667, 0.6667, 0.2345], ["N", 0.3333, 1.0, 0.2345], ["N", 0.1667, 0.1667, 0.2345], ["N", 0.3333, 0.5, 0.2345], ["N", 0.5, 0.8333, 0.2345], ["N", 0.5, 0.3333, 0.2345], ["N", 0.6667, 0.6667, 0.2345], ["N", 0.8333, 1.0, 0.2345], ["N", 0.6667, 0.1667, 0.2345], ["N", 0.8333, 0.5, 0.2345], ["N", 0.0, 0.8333, 0.2345], ["N", 1.0, 0.3333, 0.2345], ["H", 0.3333, 1.0, 0.2562], ["H", 0.1667, 0.1667, 0.2562], ["H", 0.3333, 0.5, 0.2562], ["H", 0.5, 0.8333, 0.2562], ["H", 0.6667, 0.6667, 0.2562], ["H", 0.6667, 0.1667, 0.2562], ["H", 0.8333, 0.5, 0.2562], ["H", 0.0, 0.8333, 0.2562], ["H", 1.0, 0.3333, 0.2562], ["O", 0.1834, 0.1462, 0.8836], ["Sc", 0.1791, 0.9618, 0.6595], ["Sc", 0.0532, 0.5858, 0.8258], ["Sc", 0.8466, 0.0123, 0.936], ["Sc", 0.6627, 0.5101, 0.6625], ["O", 0.5239, 0.015, 0.6367], ["O", 0.864, 0.8572, 0.7355], ["O", 0.1738, 0.5135, 0.9066], ["Sc", 0.4821, 0.5043, 0.8793], ["O", 0.4755, 0.3778, 0.6859], ["O", 0.1634, 0.3284, 0.6384], ["Sc", 0.8645, 0.987, 0.7694], ["O", 0.4999, 0.661, 0.9124], ["O", 0.9839, 0.668, 0.9141], ["Sc", 0.0398, 0.0251, 0.7132], ["Hf", 0.1529, 0.6841, 0.8861], ["Sc", 0.5605, 0.5155, 0.7559], ["O", 0.8672, 0.4372, 0.8081], ["O", 0.0922, 0.506, 0.6882], ["Sc", 0.8475, 0.5958, 0.8762], ["O", 0.6543, 0.8492, 0.8465], ["O", 0.8587, 0.845, 0.914], ["O", 0.6732, 0.3294, 0.961], ["N", 0.3575, 0.3646, 0.914], ["N", 0.4775, 0.667, 0.8026], ["Hf", 0.8456, 0.8571, 0.6578], ["O", 0.8521, 0.9872, 0.6896], ["O", 0.9979, 0.5032, 0.9626], ["O", 0.5018, 0.9254, 0.8033], ["O", 0.8326, 0.283, 0.6882], ["O", 0.363, 0.6717, 0.9608], ["Sc", 0.225, 0.1596, 0.7705], ["O", 0.5404, 0.8714, 0.6927], ["Sc", 0.0226, 0.8639, 0.8167], ["N", 0.0235, 0.7721, 0.8594], ["N", 0.343, 0.829, 0.7487], ["O", 0.0143, 0.9852, 0.6349], ["O", 0.8598, 0.1235, 0.7973], ["Sc", 0.3301, 0.9904, 0.9359], ["O", 0.0045, 0.6657, 0.7358], ["Sc", 0.5086, 0.3408, 0.9356], ["O", 0.6771, 0.5077, 0.9132], ["Sc", 0.462, 0.8036, 0.8341], ["Hf", 0.3086, 0.498, 0.9346], ["Hf", 0.4947, 0.8163, 0.7695], ["N", 0.8362, 0.8576, 0.8039], ["O", 0.8965, 0.3932, 0.7529], ["O", 0.6685, 0.8302, 0.9588], ["O", 0.6725, 0.5901, 0.8566], ["Sc", 0.3004, 0.4763, 0.8112], ["O", 0.0044, 0.0055, 0.9604], ["O", 0.1903, 0.3361, 0.96], ["Sc", 0.1677, 0.8367, 0.7586], ["Sc", 0.0073, 0.8256, 0.9426], ["O", 0.2262, 0.0214, 0.7324], ["O", 0.677, 0.8467, 0.6352], ["O", 0.83, 0.6608, 0.9618], ["Hf", 0.3243, 0.309, 0.6559], ["O", 0.831, 0.5335, 0.6871], ["O", 0.7256, 0.5286, 0.739], ["O", 0.6657, 0.9973, 0.9157], ["O", 0.8223, 0.3229, 0.9134], ["Sc", 0.3915, 0.2114, 0.7133], ["Sc", 0.5071, 0.841, 0.6515], ["Hf", 0.4962, 0.8268, 0.9323], ["Sc", 0.0278, 0.9352, 0.8813], ["O", 0.1267, 0.4803, 0.8034], ["O", 0.4858, 0.4744, 0.6352], ["O", 0.0034, 0.8596, 0.6849], ["O", 0.0181, 0.4976, 0.6344], ["O", 0.5063, 0.132, 0.697], ["O", 0.1777, 0.8521, 0.9632], ["Sc", 0.8512, 0.5435, 0.774], ["Sc", 0.4039, 0.9283, 0.7102], ["O", 0.5434, 0.6792, 0.741], ["O", 0.256, 0.7128, 0.8499], ["O", 0.7051, 0.7002, 0.6874], ["O", 0.2631, 0.8505, 0.6801], ["O", 0.5014, 0.1633, 0.9185], ["O", 0.0027, 0.1799, 0.9169], ["Sc", 0.8642, 0.6929, 0.7138], ["O", 0.3364, 0.83, 0.9121], ["O", 0.6729, 0.5516, 0.792], ["N", 0.9796, 0.5085, 0.8686], ["N", 0.9765, 0.2298, 0.8557], ["Hf", 0.9254, 0.4575, 0.7119], ["O", 0.3292, 0.6846, 0.6363], ["Sc", 0.1601, 0.6669, 0.6579], ["O", 0.8037, 0.14, 0.9622], ["Hf", 0.681, 0.8383, 0.7152], ["O", 0.2176, 0.2651, 0.8054], ["O", 0.331, 0.1686, 0.9584], ["O", 0.6591, 0.3413, 0.639], ["Hf", 0.18, 0.1774, 0.9268], ["O", 0.1722, 0.9797, 0.7893], ["Hf", 0.6637, 0.688, 0.8196], ["Sc", 0.9901, 0.336, 0.6578], ["O", 0.4969, 0.9863, 0.96], ["O", 0.0504, 0.126, 0.7502], ["O", 0.2122, 0.1556, 0.6863], ["Hf", 0.9881, 0.3482, 0.8889], ["O", 0.8233, 0.1905, 0.6364], ["O", 0.019, 0.0137, 0.8428], ["O", 0.4025, 0.3128, 0.7503], ["O", 0.3195, 0.1514, 0.6351], ["Hf", 0.6709, 0.1659, 0.9349], ["Sc", 0.8573, 0.4974, 0.9393], ["Sc", 0.6584, 0.1898, 0.6627], ["O", 0.6808, 0.9503, 0.7501], ["Hf", 0.1574, 0.2321, 0.8486], ["O", 0.1568, 0.9738, 0.9174], ["Sc", 0.8379, 0.0216, 0.8333], ["Sc", 0.68, 0.67, 0.9351], ["N", 0.3256, 0.4406, 0.8526], ["Sc", 0.9376, 0.3269, 0.7895], ["O", 0.0282, 0.7043, 0.7941], ["O", 0.8015, 0.673, 0.6359], ["O", 0.5142, 0.5104, 0.9601], ["O", 0.1359, 0.8061, 0.6328]]}, "definitions": "The barrier for holes is the channel's valence edge less the insulator's, and that for electrons is the insulator's conduction edge less the channel's. By our own rule, the glass's valence edge passes over one filled level for every 20 anions, which in oxides usually puts it 0.2 to 0.7 eV under the highest, and with nitrogen can put it further. Its conduction edge passes over up to as many empty levels that are spread over fewer than ten atoms.", "run_times": ["r²SCAN and HSE06 on the channel's crystal (4 atoms): 11 s on 16 vCPUs (Intel Xeon).", "melt, quench and vibrations of the glass with PET-MAD, 6 runs (103 atoms): 2,882 to 3,126 s each on 4 vCPUs (AMD EPYC).", "r²SCAN relaxation of the glass in the DFT code, 6 runs (103 atoms): 151 to 494 s each on 16 vCPUs (AMD EPYC, Intel Xeon).", "levels of the glass in the DFT code, once with HSE06 and twice with dielectric-dependent PBE0, 6 runs (103 atoms): 310 to 1,137 s each on 16 vCPUs (AMD EPYC, Intel Xeon).", "melt and quench of the insulator on the channel with PET-MAD, 10 runs (287 atoms): 1,203 to 3,699 s each on 16 vCPUs (AMD EPYC).", "r²SCAN relaxation of the stack in the DFT code, 10 runs (377 atoms): 446 to 960 s each on 16 vCPUs (AMD EPYC, Intel Xeon)."]}